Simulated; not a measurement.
{"formula": "ZrMoCr4", "space_group": "F-43m", "property": "plasma frequency and Fermi velocity", "method": {"name": "r²SCAN", "program": "The DFT code and BoltzTraP2 26.3.1", "known_error": "In our tests on 28 metals, its plasma frequencies missed the measured ones by 13% in the median and were mostly too high, most of all in the magnets Fe and FeSn, at 1.7 and 2.6 times the measured."}, "notes": ["BoltzTraP2 interpolated the bands from 203 irreducible k-points. The sums over the Fermi surface are at 300 K, without spin–orbit coupling, averaged over magnetic domains. The plasma frequency is Drude's, unscreened. All electrons are taken to have one mean free path λ, which isn't calculated. Correlations that make electrons heavier are left out.", "These are the figures of the magnetic order that is given, and can change much with that order.", "The remaining notes are on the crystal's structure and ground state.", "r²SCAN puts the magnetic metals Cr, Fe and Co too low in energy beside many of their compounds, so one that has been made can seem unstable, most of all where that element is among its competing phases.", "r²SCAN can give a metal moments that are too large, or that the real one lacks, and can choose the wrong order."], "caution": "The crystal's structure or ground state is in some doubt; see the notes after the results.", "structure": {"cell": {"a": 6.97}, "sites": [["Zr", "4a", 0, 0, 0], ["Mo", "4c", 0.25, 0.25, 0.25], ["Cr", "16e", 0.6246, 0.6246, 0.6246]], "relaxed_in": "r²SCAN", "starting_structure": "a calculated one from the Alexandria database"}, "values": {"plasma_frequency_eV": 2.86, "rms_fermi_velocity_1e5_m_per_s": 2.29, "resistivity_times_mean_free_path_1e-16_ohm_m2": 14.7}, "ground_state": {"method": "r²SCAN", "program": "dft", "energy_above_hull_meV_per_atom": 277, "magnetic_order": "antiferromagnetic", "kind_of_order_is_decided_in_this_method": false}, "notes_on_the_results": {"notes": ["On their own k-mesh, these sums have 0.84 states per eV and atom at the Fermi level.", "The remaining notes are on the crystal's structure and ground state.", "The magnetic order is undecided, since the lowest states are too close to rank with confidence.", "In its magnetic order, a distortion strains the crystal by up to 1.1%, which is averaged out in the structure that is given."]}, "run_times": {"this_property": ["r²SCAN single point with band energies, 3 runs (12 atoms, 500 k-points, spin-polarised): from 34 s (bands at 93 k-points) to 61 s (bands at 320 k-points) on 16 vCPUs (AMD EPYC), summing to 2.2 min.", "BoltzTraP2, band interpolation and Boltzmann transport, 2 runs (12 atoms, 20 bands): 5 s (203 irreducible k-points) and 7 s (93 irreducible k-points) on 4 vCPUs (Intel Xeon).", "Together these used 37 vCPU-minutes."]}}